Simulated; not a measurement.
{"formula": "Ag2CdGeTe2Se2", "space_group": "C2", "property": "point defect", "of": {"defect": "Ag vacancy"}, "method": {"name": "r²SCAN+rVV10 supercell at one k-point, searched from several starting structures in PBEsol, corrected for its size, and set against HSE06's band edges", "program": "VASP 6.6.1, with our DFT code for the band edges and the permittivity, and pydefect 0.10.1 for the correction"}, "notes": ["The remaining notes are on the crystal's structure and ground state.", "The ground state's two gaps alone don't show whether spin–orbit coupling has inverted the bands.", "r²SCAN+rVV10 puts Cu's and Ag's filled d levels too high, so such a compound's gap is typically 0.6 to 1.1 eV too narrow, and can close.", "With spin–orbit coupling a gap in r²SCAN+rVV10 is usually too narrow, unless the bands are inverted, so it needn't be nearer the real one than the gap without."], "caution": "Some of these results are doubtful; see the notes after them.", "values": {"host_band_gap_eV": 0.8, "stable_charges": [0, -1], "transition_levels": [{"charges": "0/-1", "above_valence_band_eV": 0.05, "below_conduction_band_eV": 0.74, "kind": "shallow acceptor"}], "formation_energy_with_fermi_level_at_valence_band_top_eV": {"0": 0.52, "-1": 0.58}, "formation_energy_with_fermi_level_in_mid_gap_eV": 0.18, "growth_for_these_energies": {"favours_the_defect": "most", "chemical_potentials_from_elements_at_0_K_eV": {"Ag": -0.12}, "in_equilibrium_with": ["the phases into which the crystal would decompose, in its place", "elemental Te", "solid GeTe from Alexandria", "solid Ag₈GeTe₆ (structure by analogy)"]}}, "structure": {"cell": {"a": 13.625, "b": 6.096, "c": 6.067, "beta": 115.02}, "sites": [["Ag", "4c", 0.2481, 0, 0.2837], ["Cd", "2a", 0, 0.5347, 0], ["Ge", "2b", 0, 0.0522, 0.5], ["Te", "4c", 0.1307, 0.7986, 0.8459], ["Se", "4c", 0.114, 0.2608, 0.3693]], "relaxed_in": "r²SCAN+rVV10", "starting_structure": "a calculated one from the Open Quantum Materials Database"}, "ground_state": {"method": "r²SCAN+rVV10", "program": "our DFT code", "energy_above_hull_meV_per_atom": 34, "magnetic_order": "none"}, "notes_on_the_results": {"notes": ["Charges from +1 to −1 were calculated, in a supercell of 48 atoms whose images lie 11.5 Å apart. There, at one mean-value k-point, away from Γ, VASP relaxed six defect structures with PBEsol, and then, with r²SCAN+rVV10, the best at each charge that the defect held. A relaxation stops, often at its first step in the second functional, once it is predicted to gain under 4 meV more in the first or 8 meV in the second, and that gain is counted. One that runs out of steps may have up to 50 meV left. The size correction (after Kumagai and Oba) uses a static permittivity of 11.1 to 12.1 by axis, from our DFT code's perturbation theory with r²SCAN. That functional gives this crystal a direct gap of only 0.35 eV, so the permittivity is a rough one, from a coarse k-mesh that avoids the points of high symmetry.", "Aligned by the mean electrostatic potential, HSE06's valence-band top lies 0.31 eV below r²SCAN+rVV10's, and its conduction-band bottom 0.18 eV above r²SCAN+rVV10's, whose gap is 0.31 eV with the supercell's settings. These values leave out spin–orbit coupling, which narrows the ground state's gap by 0.11 eV. Unless it is said below, a deep level stays put while those edges move, so its depth changes by that edge's shift.", "The level (0/−1) is shallow: no deeper state of its hole was found by a search that began in PBEsol, and a hydrogen-like model with a calculated band mass of 0.52 free-electron masses binds it by roughly 0.054 eV.", "At a charge of −1, its 2 nearest Se (at first 2.60 to 2.63 Å away) move about 0.25 Å inwards, and its 2 nearest Te (at first 2.74 to 2.79 Å away) move about 0.3 Å inwards.", "These energies put the crystal 34 meV per atom above its competing phases of other formulas, so it is taken as level with them, which narrows the chemical potentials' range or fixes them.", "With the Fermi level less than 0.22 eV below the conduction-band bottom its energy is below zero, so it would form until it had pushed the Fermi level back."], "on_the_method": {"known_error": "This sort of defect wasn't checked systematically, but donors' levels deeper than 0.1 eV were 0.4 eV from measured ones on average, and anion vacancies' 0.6 eV; formation energies were 0.5 eV off for Schottky and Frenkel pairs, nearly all in halides, and a like calculation of neutral oxygen vacancies was 0.8 eV off."}}, "run_times": {"this_property": ["Our DFT code, r²SCAN single point, 2 runs (8 atoms): 8 s (48 k-points) and 28 s (180 k-points) on 4 vCPUs (Intel Xeon 6975P-C).", "Our DFT code, r²SCAN single point with band energies, 2 runs (8 atoms, 96 k-points): 15 s (bands at 5 k-points) and 68 s (bands at 185 k-points) on 4 vCPUs (Intel Xeon 6975P-C).", "Our DFT code, HSE06 single point with band energies (8 atoms, 75 k-points, bands at 2 k-points): 2.5 min on 16 vCPUs (AMD EPYC).", "Our DFT code, HSE06 single point (8 atoms, 75 k-points): 2.0 min on 16 vCPUs (AMD EPYC).", "Our DFT code, r²SCAN single point with band energies (8 atoms, 75 k-points, bands at 4 k-points): 16 s on 4 vCPUs (AMD EPYC).", "Our DFT code, r²SCAN DFPT permittivity and Born charges with their ground state (8 atoms, 32 k-points): 2.2 min on 16 vCPUs (AMD EPYC).", "Our DFT code, r²SCAN DFPT Γ-point phonons with their ground state (8 atoms, 32 k-points): 26 s on 16 vCPUs (AMD EPYC).", "pydefect, finite-size charge corrections, 5 runs: 2 to 3 s each on 4 vCPUs (AMD EPYC), summing to 11 s.", "Its runs, timed or not, include those on the perfect crystal, and any on an element, but not those behind its hull of competing phases."]}}